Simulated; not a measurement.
{"formula": "YFe5P3", "space_group": "Pnma", "property": "electric field gradients and quadrupole couplings", "method": {"name": "r²SCAN", "program": "dft", "known_error": "In our tests on 74 crystals, none a known magnet or with a U, 83 quadrupole couplings lay typically 10% from the measured ones, but small ones can be far off, and in four salts with nearly degenerate d orbitals Fe's Mössbauer splittings were mostly 1.6 to 3 times too large."}, "notes": ["The gradients are for atoms at rest. Vzz is the tensor's principal value of largest size. A site's number counts its element's sites in the structure's order.", "The gradients are those of the magnetic state, whose order, uneven filling of the orbitals or slight distortion can give a site a gradient or an asymmetry that the structure's symmetry forbids. Where it makes a site's atoms differ, the largest is given.", "The remaining notes are on the crystal's structure and ground state.", "r²SCAN puts the magnetic metals Cr, Fe and Co too low in energy beside many of their compounds, so one that has been made can seem unstable, most of all where that element is among its competing phases.", "r²SCAN can give a metal moments that are too large, or that the real one lacks, and can choose the wrong order."], "caution": "Some of these results are doubtful; see the notes after them.", "values": {"sites": {"Y": {"Vzz_1e21_V_per_m2": -1.51, "asymmetry": 0.46}, "Fe1": {"Vzz_1e21_V_per_m2": -1.18, "asymmetry": 0.34, "Vzz_axis": "at 32° to its shortest bond (to P)"}, "Fe2": {"Vzz_1e21_V_per_m2": -1.08, "asymmetry": 0.7, "Vzz_axis": "at 59° to its shortest bond (to P)"}, "Fe3": {"Vzz_1e21_V_per_m2": -1.47, "asymmetry": 0.17, "Vzz_axis": "at 62° to its shortest bond (to P)"}, "Fe4": {"Vzz_1e21_V_per_m2": -5.94, "asymmetry": 0.11, "Vzz_axis": "towards a neighbouring P"}, "Fe5": {"Vzz_1e21_V_per_m2": 1.73, "asymmetry": 0.32, "Vzz_axis": "along b"}, "P1": {"Vzz_1e21_V_per_m2": -1.67, "asymmetry": 0.56}, "P2": {"Vzz_1e21_V_per_m2": -1.99, "asymmetry": 0.76}, "P3": {"Vzz_1e21_V_per_m2": 1.13, "asymmetry": 0.1}}}, "structure": {"cell": {"a": 12.294, "b": 3.625, "c": 10.748}, "sites": [["Y", "4c", 0.2078, 0.25, 0.0873], ["Fe", "4c", 0.1829, 0.25, 0.7896], ["Fe", "4c", 0.19, 0.25, 0.3804], ["Fe", "4c", 0.4353, 0.25, 0.9635], ["Fe", "4c", 0.4764, 0.25, 0.2202], ["Fe", "4c", 0.4964, 0.25, 0.5895], ["P", "4c", 0.1157, 0.25, 0.5879], ["P", "4c", 0.3785, 0.25, 0.7629], ["P", "4c", 0.3798, 0.25, 0.4118]], "relaxed_in": "r²SCAN", "starting_structure": "a calculated one from the Open Quantum Materials Database"}, "ground_state": {"method": "r²SCAN", "program": "dft", "energy_above_hull_meV_per_atom": 22, "magnetic_order": "antiferromagnetic"}, "notes_on_the_results": {"notes": ["By Löwdin's projections, Fe3's d orbitals hold 6.91 electrons, and dxy + dx²−y² − (dxz + dyz)/2 − dz² is −0.10, with z along the axis of Vzz; Fe4's d orbitals hold 6.70 electrons, and dxy + dx²−y² − (dxz + dyz)/2 − dz² is −0.19, with z along the axis of Vzz; Fe5's d orbitals hold 6.82 electrons, and dxy + dx²−y² − (dxz + dyz)/2 − dz² is +0.05, with z along the axis of Vzz. These counts move charge from anions to cations, so they compare only between sites with like neighbours, and to about 0.03 electron. A positive imbalance makes Vzz more positive, but uneven p orbitals, which aren't counted, often outweigh it.", "At Y, P1, P2 and P3, a coarser mesh of k-points may change the gradient by up to a quarter, or by 0.04 × 10²¹ V/m² where it is small."]}, "run_times": {"this_property": ["r²SCAN single point with electric field gradients, 2 runs (36 atoms, spin-polarised): 2.8 min (108 k-points) and 4.5 min (240 k-points) on 16 vCPUs (AMD EPYC).", "r²SCAN single point (36 atoms, 180 k-points, spin-polarised): 3.8 min on 16 vCPUs (AMD EPYC).", "Together these used 2.9 vCPU-hours."]}}